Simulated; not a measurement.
{"formula": "Ag14InBi", "space_group": "P4/mmm", "property": "Bader charges", "method": {"name": "r²SCAN, with Bader's analysis of the density", "program": "our DFT code", "known_error": "In our tests on over 100 crystals, our DFT code's and VASP's mean charges of an element differed by 0.01 e in the median, and by about 0.3 e at most, in perchlorates, where our DFT code's match a calculation with all the electrons."}, "notes": ["Sites are numbered by element in the order of the structure's list, and are given only where an element's atoms differ by 0.05 e or more.", "A Bader charge is not an oxidation state: in a salt it's usually smaller, and in an alloy it also counts how the atoms share the space.", "Our own script averages the atoms' charges, and gives any maximum of the density on a bond between two like atoms of a non-metal or metalloid to those atoms.", "Electrons between the atoms, as in an electride, count as an atom's unless the density has a maximum there.", "The values leave out spin–orbit coupling."], "values": {"mean_charges_e": {"Ag": -0.04, "In": 0.41, "Bi": 0.19}, "charges_of_unlike_sites_e": {"Ag1": 0.0, "Ag2": -0.02, "Ag3": -0.09, "Ag4": -0.01, "Ag5": -0.05}, "mean_basin_volumes_Å3": {"Ag": 18.0, "In": 19.1, "Bi": 23.0}}, "structure": {"cell": {"a": 6.003, "c": 8.162}, "sites": [["Ag", "1a", 0, 0, 0], ["Ag", "1c", 0.5, 0.5, 0], ["Ag", "2e", 0, 0.5, 0.5], ["Ag", "2f", 0, 0.5, 0], ["Ag", "8r", 0.2458, 0.2458, 0.2393], ["In", "1b", 0, 0, 0.5], ["Bi", "1d", 0.5, 0.5, 0.5]], "relaxed_in": "r²SCAN", "starting_structure": "a calculated one from the Alexandria database"}, "ground_state": {"method": "r²SCAN", "program": "our DFT code", "energy_above_hull_meV_per_atom": 43, "magnetic_order": "none"}, "run_times": {"this_property": ["Our DFT code, r²SCAN single point with Bader charges (16 atoms, 720 k-points): 82 s on 16 vCPUs (Intel Xeon)."]}}